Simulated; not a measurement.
{"subject": "Segregation of Sc in place of Al to the coincidence interface of Al3Sc(111) with O-terminated α-quartz SiO2(0001)", "series": ["Guests in place of Al at the coincidence interface of Al3Sc(111) with O-terminated α-quartz SiO2(0001), in which the guest changes", "Sc in place of Al at the interfaces of Al3Sc (L12), in which the other material or the faces that meet changes"], "method": "Plane-wave PAW r²SCAN, at a cutoff of 540 eV, with no spin–orbit coupling, zero-point energy or entropy. The periodic cell has 148 sites and one guest for every 0.87 nm² of the interface, 10.0 Å from its images. Its size is fixed, and its second interface, whose atoms are held, is 15.5 Å away across the Al3Sc. The learned potential PET-MAD proposed forms at the interface from 76 starts. r²SCAN relaxed 7 of those forms, mostly the likeliest to be lowest. The perfect crystal, in a cell of 108 sites, was searched likewise. A guest beside a vacancy wasn't tried, and a large one may lie lower there. Nor was it tried on the sites of the SiO2 or inside that, where it may lie lower. Relaxations ran to 0.015 eV/Å, looser than the program's default, on 4 k-points with a Gaussian smearing of 0.25 eV. Each energy is a single point on 27 k-points, at a smearing of 0.15 eV, with a search for lower electronic states, extrapolated to no smearing. In those the program solves a few k-points and interpolates to the rest, which isn't its default, and the search's trials take a coarser mesh. The other cells' meshes are about as dense. The other methods are such single points on r²SCAN's lowest structures, scaled to their own volume of Al3Sc: PBEsol (510 eV, lengths × 0.9961) and RPBE (510 eV, lengths × 1.0128). Neighbours are an element's atoms up to 1.25 times as far as its nearest. A Bader charge is left out where the program warned that the basins are ill-defined. A segregation energy is a form's energy less that of the guest's lowest form in the perfect crystal, so a negative one means that the interface binds it. Whether the guest would dissolve or precipitate isn't tested.", "known_errors": "In our tests on 6 cases at interfaces, twice the area moved the lowest segregation energy by 0.04 eV on average (8% of the mean size, and at most 0.11 eV), and the change in the work of separation by 0.07 eV on average (8% of the mean size, and at most 0.18 eV). Harder searches on other potentials found a form over 0.05 eV lower, in the bulk or at the interface, in none of 20 random cases, and on the faces in 4 of 20. None of those tests had a compound wire or SiO2. ", "lab_check": "Too few measurements could be compared to pass or fail our segregation energies at interfaces. Against the only one, a loosely measured enthalpy at Al's interface with Al₂O₃, r²SCAN bound the guest too weakly, by 57% of the measured size.", "clean_interface": {"method": "r²SCAN", "surface_cells_of_wire_and_partner": [3, 4], "angle_between_their_shortest_lattice_vectors_deg": 30.0, "wire_strain_percent": 0, "partner_principal_strains_percent": [1.7, 1.7], "wire_thickness_A": 15.5, "partner_thickness_A": 10.6, "wire_atoms_in_a_full_layer": 12, "wire_atoms_added_at_the_interface": 8, "wires_outer_layers": [{"atoms": 8, "spacing_from_the_partners_first_layer_A": 1.27}], "pairs_across_the_interface": {"Al-O": {"shortest_A": 1.75, "within_2.24_A": {"pairs_per_nm2": 10.4, "mean_A": 1.86}}, "Al-Si": {"shortest_A": 2.98}, "Sc-O": {"shortest_A": 2.05, "within_2.83_A": {"pairs_per_nm2": 6.9, "mean_A": 2.21}}, "Sc-Si": {"shortest_A": 3.06, "within_3.37_A": {"pairs_per_nm2": 2.3, "mean_A": 3.07}}}, "parted_face": "The faces keep the interface's own arrangement or number of atoms, so they aren't both perfect.", "work_of_parting_one_layer_within_the_wire_J_m2": 2.08, "bonds_that_the_partners_bare_face_formed_A": {"O-O": [1.46, 1.61, 1.62]}, "partner": "Every layer of it has distorted, by 0.23 to 0.9 Å.", "found_by": "learned potentials' searches over translations and the number of the wire's formula units, with the lowest forms relaxed in r²SCAN. The orientation and termination were chosen, and the interface was kept sharp."}, "in_the_perfect_crystal": [{"form": "in place of Al", "r²SCAN": {"site_without_the_guest": {"neighbours": "4 Sc at a mean 2.89 Å and 8 Al at a mean 2.89 Å", "Voronoi_volume_A3": 17.1}, "guest_to_neighbours_A": {"Al": [2.9, 2.9, 2.9, 2.9, 2.91, 2.91, 2.91, 2.91], "Sc": [2.97, 2.97, 2.97, 2.97]}, "guest_Voronoi_volume_A3": 17.7, "largest_move_of_the_host_A": 0.08, "guest_Bader_charge_e": 1.22, "guest_Hirshfeld_moment_muB": 0.0}, "PBEsol": {"guest_Hirshfeld_moment_muB": 0.0}, "RPBE": {"guest_Hirshfeld_moment_muB": 0.0}}], "at_the_interface": [{"form": "in place of Al, 0.3 Å from the plane", "such_places_per_nm2": 1.15, "r²SCAN": {"site_without_the_guest": {"neighbours": "1 O at a mean 1.89 Å and 3 Al at a mean 2.69 Å", "Voronoi_volume_A3": 19.0}, "guest_off_that_site_A": 0.8, "guest_to_neighbours_A": {"O": [2.15, 2.16, 2.5], "Si": [2.85, 3.18], "Al": [2.85, 3.02, 3.1, 3.12]}, "guest_Voronoi_volume_A3": 18.3, "largest_move_of_the_host_A": 0.41, "guest_Hirshfeld_moment_muB": 0.0, "segregation_energy_eV": -2.0}, "PBEsol": {"guest_Hirshfeld_moment_muB": 0.0}, "RPBE": {"guest_Hirshfeld_moment_muB": 0.0}}, {"form": "in place of Al, 0.6 Å from the plane (the tightest site)", "such_places_per_nm2": 1.15, "r²SCAN": {"site_without_the_guest": {"neighbours": "2 O at a mean 1.86 Å", "Voronoi_volume_A3": 15.4}, "guest_off_that_site_A": 0.59, "guest_to_neighbours_A": {"O": [2.06, 2.11]}, "guest_Voronoi_volume_A3": 18.5, "largest_move_of_the_host_A": 0.42, "guest_Hirshfeld_moment_muB": 0.0, "segregation_energy_eV": -1.9}}, {"form": "in place of Al, 0.6 Å from the plane", "such_places_per_nm2": 1.15, "r²SCAN": {"site_without_the_guest": {"neighbours": "2 O at a mean 1.80 Å", "Voronoi_volume_A3": 16.3}, "guest_off_that_site_A": 0.35, "guest_to_neighbours_A": {"O": [1.93, 2.03]}, "guest_Voronoi_volume_A3": 18.7, "largest_move_of_the_host_A": 0.4, "guest_Hirshfeld_moment_muB": 0.0, "segregation_energy_eV": -1.77}}, {"form": "in place of Al, 0.5 Å from the plane", "such_places_per_nm2": 1.15, "r²SCAN": {"site_without_the_guest": {"neighbours": "2 O at a mean 1.85 Å", "Voronoi_volume_A3": 16.7}, "guest_to_neighbours_A": {"O": [1.95, 2.14]}, "guest_Voronoi_volume_A3": 19.0, "largest_move_of_the_host_A": 0.4, "guest_Bader_charge_e": 1.61, "guest_Hirshfeld_moment_muB": 0.0, "segregation_energy_eV": -1.5}}, {"form": "in place of Al, 0.9 Å from the plane", "such_places_per_nm2": 1.15, "r²SCAN": {"site_without_the_guest": {"neighbours": "1 O at a mean 1.94 Å and 4 Al at a mean 2.71 Å", "Voronoi_volume_A3": 16.2}, "guest_off_that_site_A": 0.65, "guest_to_neighbours_A": {"O": [2.12, 2.12], "Al": [2.72, 3.02, 3.1, 3.18, 3.26], "Si": [2.76]}, "guest_Voronoi_volume_A3": 18.3, "largest_move_of_the_host_A": 1.13, "guest_Bader_charge_e": 1.47, "guest_Hirshfeld_moment_muB": 0.17, "segregation_energy_eV": -1.08}}, {"form": "in place of Al, 0.2 Å from the plane", "such_places_per_nm2": 1.15, "r²SCAN": {"site_without_the_guest": {"neighbours": "1 O at a mean 1.84 Å", "Voronoi_volume_A3": 17.3}, "guest_off_that_site_A": 1.04, "guest_to_neighbours_A": {"O": [2.04, 2.21], "Al": [2.81, 2.93, 3.36]}, "guest_Voronoi_volume_A3": 18.2, "largest_move_of_the_host_A": 1.14, "guest_Hirshfeld_moment_muB": 0.0, "segregation_energy_eV": -1.0}}, {"form": "in place of Al, 2.9 Å from the plane (the roomiest site)", "such_places_per_nm2": 1.15, "r²SCAN": {"site_without_the_guest": {"neighbours": "6 Al at a mean 2.95 Å and 4 Sc at a mean 2.92 Å", "Voronoi_volume_A3": 20.9}, "guest_to_neighbours_A": {"Al": [2.86, 2.89, 2.96, 3.07, 3.17, 3.2, 3.56], "Sc": [2.94, 3.02, 3.13, 3.19], "O": [3.86, 4.09, 4.31, 4.36, 4.6]}, "guest_Voronoi_volume_A3": 22.3, "largest_move_of_the_host_A": 0.32, "guest_Hirshfeld_moment_muB": 0.39, "segregation_energy_eV": -0.24}}], "lowest_form": {"segregation_energy_eV": {"r²SCAN": -2.0, "PBEsol": -1.89, "RPBE": -1.68}, "agreement": "The methods agree on the sign. In r²SCAN, PBEsol and RPBE the interface binds the guest. They span 0.32 eV, or 16% of the largest."}, "cohesion": {"method": "The cell is parted between its two materials by 13 Å of vacuum, with a dipole correction, and relaxed. The change in the work of separation is the guest's energy on the faces less that in its lowest form at the interface (Rice and Wang's measure), so a positive one strengthens it and a negative one embrittles it. This is ideal brittle parting, with no plasticity, and it matters only as far as the guest gathers there. r²SCAN relaxed 5 of the potential's forms on the faces. The two materials stay joined at the cell's second interface.", "lab_check": "This sort missed its lab check, of the sign of a guest's effect on adhesion. With the guest in the lowest form that counted on either face, r²SCAN (in some cases r²SCAN+rVV10) had the right sign in 12 of 13 cases where it lowers a measured adhesion, and in 6 of 11 where it raises one (3 of 11 before we found values on oxides' faces unsound, and stopped counting them). With the guest kept on the wire's face those were 9 of 13 and 9 of 11. Most of the measurements are loose, and a bare face can be far more reactive than a real one.", "doubts": ["The bare oxygen-rich face is far more reactive than a real one, and the lowest way of pairing its oxygens wasn't searched for.", "Some of these results are doubtful; see the notes after them."], "with_the_guest_on_the_face_of_the_wire": {"form": "0.2 Å beneath the outermost plane of the face of Al3Sc, with one Al site left empty 3.0 Å away", "r²SCAN": {"site_without_the_guest": {"neighbours": "5 Al at a mean 2.80 Å and 2 Sc at a mean 2.92 Å"}, "guest_off_that_site_A": 3.01, "guest_to_neighbours_A": {"Al": [2.79, 2.84, 2.86, 2.86, 2.9, 2.95]}, "largest_move_of_the_host_A": 0.15, "guest_Bader_charge_e": 1.26, "guest_Hirshfeld_moment_muB": 0.0, "change_in_work_function_eV": -0.19, "segregation_energy_eV": -1.17}, "PBEsol": {"guest_Hirshfeld_moment_muB": 0.0}, "RPBE": {"guest_Hirshfeld_moment_muB": 0.0}, "change_in_work_of_separation_eV_per_guest": {"r²SCAN": 0.83, "PBEsol": 0.86, "RPBE": 0.7}, "at_this_coverage": {"r²SCAN": {"J_m2": 0.15, "percent_of_the_clean_work": 2.5}}, "agreement": "The methods agree on the sign. In r²SCAN, PBEsol and RPBE it raises the work of this parting, which may not be the easiest. They span 0.16 eV, or 19% of the largest."}, "with_the_guest_on_the_face_of_the_other_material": "No value is given. That parting may be the easier one.", "notes_on_the_results": {"doubts": ["In r²SCAN, PBEsol and RPBE, on the faces, the cell without the guest is magnetic, and the guest can change its moments.", "The clean Al3Sc parts more easily within itself, so this isn't where the joint would break, and its own atoms may also gain by staying on the other face.", "So its faces are metastable, and the value of a guest that disturbs them is unsure by up to about 3.8 eV."]}}, "structure": {"about": "The lowest form at the interface, relaxed in r²SCAN, in Å, from the guest outwards. The interface is normal to z.", "cell": [[8.669, 5.005, 0.0], [-8.669, 5.005, 0.0], [-0.989, 0.614, 26.076]], "atoms": "Sc 0.00 0.00 0.00; O -1.12 -1.59 0.91; O 1.32 1.50 0.82; O -0.80 0.97 2.16; Si 0.21 2.23 1.76; Al 1.63 -2.27 -0.58; Al -1.39 -0.55 -2.62; Al 1.50 -0.52 -2.66; Al -2.38 -1.97 -0.42; Si -0.19 -2.67 1.71; Sc 0.04 1.98 -2.72; O -0.59 3.32 0.86; O 0.64 -1.91 2.85; O 0.78 -3.43 0.66; Al -2.04 3.02 -0.27; Sc 3.20 2.01 -0.04; Si -1.88 0.61 3.37; O 3.14 -1.29 2.37; Al 0.07 -3.09 -2.77; O -3.16 -0.12 2.73; O -3.85 -1.68 0.61; Al -2.85 1.85 -2.56; O 0.78 2.90 3.09; Si 2.03 -1.46 3.53; O 4.29 0.39 0.59; Al 2.93 1.93 -2.85; O 1.76 -0.02 4.21; O -1.06 -3.87 2.36; O -1.31 -0.45 4.46; O -3.47 2.97 0.98; Si -4.33 -0.59 1.72; Si 4.51 -0.74 1.75; Al -4.58 1.84 -0.22; O -2.24 2.03 4.06; Al -4.27 -0.57 -2.71; Sc -2.83 -3.05 -2.92; O -4.97 0.66 1.01; Sc 2.97 -3.08 -2.85; Al 4.34 -0.55 -2.78; Sc 0.05 -1.40 -5.12; Al -1.38 1.12 -5.10; Al 1.48 1.11 -5.12; Si 2.17 3.42 3.72; Al 5.73 0.45 -0.69; O -2.26 -2.99 4.47; O 2.51 -2.55 4.61; Si -1.79 -1.71 5.37; Si 2.40 0.87 5.40; O 2.65 2.38 4.85; Al -2.84 -1.36 -5.15; O 5.33 0.00 2.94; Al 2.94 -1.38 -5.16; O -5.43 -1.52 2.50; Al 0.06 3.61 -5.12; Si -1.77 3.14 5.15; O -0.46 2.57 5.89; Al 1.48 -3.91 -5.14; Al -1.39 -3.90 -5.19; O -0.56 -2.08 6.34; Al -4.27 1.12 -5.15; Al 4.36 1.10 -5.17; O 1.38 0.89 6.66; O 3.79 0.18 5.82; O -3.08 -1.29 6.23; Si 0.23 1.91 7.19; Al 0.07 0.30 -7.48; Al -7.07 -0.62 -2.64; Si 6.65 0.69 3.58; O -2.96 3.41 6.20; O -4.85 0.60 5.94; O 1.26 -3.95 6.49; Al 7.25 -0.58 -2.83; Sc -5.72 -1.37 -5.17; Sc 5.83 -1.40 -5.14; Al -1.38 -2.20 -7.51; Al 1.52 -2.21 -7.50; Si 0.28 -3.02 7.38; O -6.74 -0.10 4.27; Sc -2.82 0.31 -7.50; Sc 2.95 0.30 -7.51; Al -1.37 2.79 -7.49; Al 1.52 2.80 -7.51; Si -4.17 -0.40 7.01; O -0.89 1.12 8.04; Si -6.29 1.02 5.35; Si 4.64 -0.63 6.93; Sc 8.58 0.04 -0.40; O 7.33 -0.47 4.47; O 0.87 3.05 8.09; O 1.18 -2.10 8.37; O 3.68 -1.62 7.77; O -3.47 0.54 8.12; Sc 0.07 -4.72 -7.50; Al -4.27 -2.20 -7.52; Al 4.41 -2.20 -7.52; O -0.76 -3.96 8.19; Si -2.23 1.15 8.93; O -5.27 -1.37 7.68; Al -5.71 0.30 -7.52; O 5.37 0.50 7.80; Si 2.64 -1.76 8.99; Al 5.84 0.30 -7.53; Si 2.20 3.66 8.79; O -2.50 -2.28 9.20; Al 1.52 -0.52 -9.83; Al -1.39 -0.51 -9.86; Sc 0.07 1.96 -9.85; Al 0.08 -3.04 -9.82; O 2.72 -0.43 9.93; O -2.70 2.51 9.67; Al -2.81 1.98 -9.89; O -2.04 0.20 10.29; Al 2.98 1.99 -9.90; Sc -2.81 -3.01 -9.88; O 2.61 2.68 10.04; Sc 2.98 -3.01 -9.88; Al -4.26 -0.52 -9.90; Al 4.41 -0.51 -9.89; Si 6.41 1.20 8.81; Al -2.38 -1.58 10.87; O -6.75 0.13 9.30; Sc 2.02 1.03 11.31; Al -0.77 0.85 11.62; Al 0.42 -1.63 11.65; O -5.52 2.19 10.21; Al -2.29 3.57 11.09; O 6.27 0.32 10.24; Sc -3.84 1.07 11.40; Al 3.33 -1.41 11.53; Al 0.26 3.38 11.66; Al -7.13 -0.54 -9.86; Sc 0.06 -1.38 -12.11; Al 7.29 -0.53 -9.86; Al 1.56 1.15 -12.19; Sc -0.83 -4.06 11.68; Al -1.29 1.15 -12.33; Al -5.05 -1.56 11.44; Al -2.78 -1.29 -12.26; Al 0.09 3.67 -12.12; Al 2.94 -1.31 -12.28; Al 5.01 1.07 11.67; Al 1.52 -3.81 -12.14; Al -1.36 -3.87 -12.17; Al -6.74 0.81 10.95; Al -4.25 1.16 -12.26; Al 4.40 1.19 -12.25; Sc -5.69 -1.28 -12.36; Sc 5.87 -1.40 -12.32"}, "run_times": ["relaxations with the learned potential PET-MAD, which propose the guest's sites, 3 runs (108 to 148 atoms): 122 to 727 s each on 16 vCPUs (AMD EPYC).", "r²SCAN relaxation, 13 runs (108 to 148 atoms): 58 to 351 s each on 8 vCPUs (AMD EPYC, Intel Xeon).", "r²SCAN single point, with a search for lower electronic states, in the DFT code, 2 runs (108 atoms): 312 to 785 s each on 8 vCPUs (AMD EPYC).", "PBEsol stresses of the perfect crystal, for its lattice, in the DFT code (4 atoms): 5 s on 16 vCPUs (AMD EPYC).", "PBEsol single point, with a search for lower electronic states, in the DFT code, 2 runs (108 atoms): 146 to 217 s each on 8 vCPUs (AMD EPYC).", "RPBE stresses of the perfect crystal, for its lattice, in the DFT code (4 atoms): 5 s on 16 vCPUs (AMD EPYC).", "RPBE single point, with a search for lower electronic states, in the DFT code, 2 runs (108 atoms): 171 to 250 s each on 8 vCPUs (AMD EPYC).", "r²SCAN single point, with a search for lower electronic states, in the DFT code, 9 runs (148 atoms): 31 to 62 s each on one H200.", "PBEsol single point, with a search for lower electronic states, in the DFT code, 3 runs (148 atoms): 16 to 32 s each on one H200.", "RPBE single point, with a search for lower electronic states, in the DFT code, 3 runs (148 atoms): 18 to 41 s each on one H200.", "r²SCAN relaxation (148 atoms): 34 s on one H200.", "r²SCAN relaxation, 4 runs (148 atoms): 532 to 1,607 s each on 16 vCPUs (AMD EPYC, Intel Xeon).", "r²SCAN relaxation, 2 runs (148 atoms): 26 to 31 s each on one H100.", "r²SCAN single point, with a search for lower electronic states, in the DFT code, 2 runs (148 atoms): 73 to 79 s each on one H100.", "PBEsol single point, with a search for lower electronic states, in the DFT code, 2 runs (148 atoms): 35 to 52 s each on one H100.", "RPBE single point, with a search for lower electronic states, in the DFT code, 2 runs (148 atoms): 38 to 45 s each on one H100."]}